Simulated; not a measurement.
{"formula": "MnSi", "space_group": "P2_13", "property": "shifts of the vibrations at Γ with pressure", "method": {"name": "harmonic modes at Γ, from force constants by displacements in r²SCAN, in cells with 2% less and more volume, with the shape and atoms relaxed, in the same magnetic order", "program": "The DFT code, with our own scripts for the modes and their slopes", "known_error": "In our only test on a metal, Sb, the slope was nearly twice the measured one, while in 14 insulators without moments, half of 62 measured slopes, all under 10 cm⁻¹ per GPa, were met within 0.4."}, "notes": ["A Grüneisen parameter is −d ln ν/d ln V, and a slope is that times the frequency over the bulk modulus, both at zero pressure and 0 K.", "In our tests, two codes' Grüneisen parameters differed by up to 0.15 for lines above 170 cm⁻¹, and mostly by up to 0.4 for those from 90 to 150, and none under 90 was compared.", "The k-points can move a metal's low modes far: in our tests a denser mesh raised one by half in one metal, and made a large imaginary one real in another.", "The remaining notes are on the crystal's structure and ground state.", "r²SCAN can give a metal moments that are too large, or that the real one lacks, and can choose the wrong order."], "caution": "Some of these results are doubtful; see the notes after them.", "values": {"highest_mode_slope_cm-1_per_GPa": 3.8, "highest_mode_gruneisen_parameter": 1.59, "least_gruneisen_parameter_of_modes_from_50_cm-1": 1.05, "modes": [{"frequency_cm-1": 194, "symmetry": "E", "allowed_in": "Raman", "gruneisen_parameter": 1.05, "slope_cm-1_per_GPa": 1.1, "kinetic_energy_and_motion": "Mn 59%, Si 41%"}, {"frequency_cm-1": 201, "symmetry": "T", "allowed_in": "Raman and infrared", "gruneisen_parameter": 1.05, "slope_cm-1_per_GPa": 1.1, "kinetic_energy_and_motion": "Mn 62%, Si 38%"}, {"frequency_cm-1": 222, "symmetry": "T", "allowed_in": "Raman and infrared", "gruneisen_parameter": 1.33, "slope_cm-1_per_GPa": 1.6, "kinetic_energy_and_motion": "Mn 78%, Si 22%"}, {"frequency_cm-1": 267, "symmetry": "A", "allowed_in": "Raman", "gruneisen_parameter": 1.77, "slope_cm-1_per_GPa": 2.5, "kinetic_energy_and_motion": "Mn 99%"}, {"frequency_cm-1": 308, "symmetry": "T", "allowed_in": "Raman and infrared", "gruneisen_parameter": 1.98, "slope_cm-1_per_GPa": 3.3, "kinetic_energy_and_motion": "Si 61%, Mn 39%; stretches Mn–Si"}, {"frequency_cm-1": 311, "symmetry": "E", "allowed_in": "Raman", "gruneisen_parameter": 2.01, "slope_cm-1_per_GPa": 3.4, "kinetic_energy_and_motion": "Si 59%, Mn 41%; stretches Mn–Si"}, {"frequency_cm-1": 337, "symmetry": "T", "allowed_in": "Raman and infrared", "gruneisen_parameter": 2.02, "slope_cm-1_per_GPa": 3.7, "kinetic_energy_and_motion": "Si 67%, Mn 33%; stretches Mn–Si"}, {"frequency_cm-1": 397, "symmetry": "A", "allowed_in": "Raman", "gruneisen_parameter": 1.4, "slope_cm-1_per_GPa": 3.0, "kinetic_energy_and_motion": "Si 99%; stretches Mn–Si"}, {"frequency_cm-1": 447, "symmetry": "T", "allowed_in": "Raman and infrared", "gruneisen_parameter": 1.59, "slope_cm-1_per_GPa": 3.8, "kinetic_energy_and_motion": "Si 77%, Mn 23%; stretches Mn–Si"}], "bulk_modulus_GPa": 187}, "measured": ["The measured highest Raman-active phonon that isn't an LO mode is 452 cm⁻¹, at 17 K, by Raman scattering, on a single crystal (Eiter et al., arXiv:1401.2003, 2014).", "A measured frequency includes anharmonicity, which a harmonic one leaves out, and a mode that the measurement doesn't see can lie higher.", "Measured: bulk modulus 164 GPa.", "Measured: bulk modulus 167 GPa (X-ray diffraction in a diamond anvil cell)."], "structure": {"cell": {"a": 4.557}, "sites": [["Mn", "4a", 0.1109, 0.1109, 0.1109], ["Si", "4a", 0.4047, 0.4047, 0.4047]], "relaxed_in": "r²SCAN", "starting_structure": "a measured one from the Crystallography Open Database"}, "ground_state": {"method": "r²SCAN", "program": "dft", "energy_above_hull_meV_per_atom": 0, "magnetic_order": "ferromagnetic"}, "notes_on_the_results": {"notes": ["If it's really a metal, free electrons largely hide the infrared lines.", "A separate calculation of its harmonic spectrum, by frozen waves, found no imaginary mode at its own wavevectors."]}, "run_times": {"this_property": ["r²SCAN relaxation in a fixed cell, 3 runs (8 atoms, 1,024 k-points, spin-polarised): from 11 s (1 step) to 18 s (3 steps) on 16 vCPUs (AMD EPYC), summing to 43 s.", "r²SCAN finite-difference Γ-point phonons with their ground state, 3 runs (8 atoms, 1,024 k-points, spin-polarised): 3.4 to 3.9 min each on 16 vCPUs (AMD EPYC), summing to 11 min.", "Together these used 3.2 vCPU-hours."]}}